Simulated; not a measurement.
{"formula": "MgHg3Te4", "space_group": "I-42m", "property": "spin–orbit splittings at the band edges", "method": {"name": "r²SCAN with spin–orbit coupling", "program": "dft", "known_error": "In our tests on 11 semiconductors with no atom heavier than tellurium, r²SCAN's split-off energies were typically 5% under the measured ones (in Carrier and Wei, arXiv:cond-mat/0403409), while its gaps are usually too narrow, and its spin splittings have had only one test against measurement (Sakano et al., arXiv:1205.3005)."}, "notes": ["The bands, and so the gap, were made self-consistent with spin–orbit coupling, with no atom moved.", "The remaining notes are on the crystal's structure and ground state.", "The ground state's two gaps alone don't show whether spin–orbit coupling has inverted the bands.", "With spin–orbit coupling a gap in r²SCAN+rVV10 is usually too narrow, unless the bands are inverted, so it needn't be nearer the real one than the gap without."], "caution": "Some of these results are doubtful; see the notes after them.", "values": {"r²SCAN_gap_without_the_coupling_eV": 0.44, "r²SCAN_gap_with_the_coupling_eV": 0.19, "valence_top_at": "Γ", "conduction_bottom_at": "Γ", "valence_split_off_energy_eV": 0.76, "valence_spin_splitting_meV": 0, "valence_spin_splitting_coefficient_α_eV_Å": "under 0.05", "conduction_spin_splitting_meV": 0, "conduction_spin_splitting_coefficient_α_eV_Å": 0.11}, "structure": {"cell": {"a": 6.502, "c": 13.008}, "sites": [["Mg", "2a", 0, 0, 0], ["Hg", "2b", 0, 0, 0.5], ["Hg", "4d", 0, 0.5, 0.25], ["Te", "8i", 0.2471, 0.2471, 0.1236]], "relaxed_in": "r²SCAN+rVV10", "starting_structure": "a calculated one from the Alexandria database"}, "ground_state": {"method": "r²SCAN+rVV10", "program": "dft", "energy_above_hull_meV_per_atom": 13, "magnetic_order": "none"}, "notes_on_the_results": {"notes": ["In so narrow a gap the coupling may have inverted the bands, which this calculation doesn't check.", "r²SCAN's gap with the coupling, 0.19 eV, is well under HSE06's with spin–orbit coupling, 0.50, which can make the spin splittings many times too large.", "Without the coupling, the valence edge at Γ has three levels within 16 meV. With it, the second pair of levels there lies 8.5 meV lower than the first, and the third 767 meV lower. That fits one threefold level which the crystal field has split, with a split-off energy of 763 meV, though the levels' orbitals weren't examined.", "Without the coupling, the conduction edge isn't a threefold level that lies clear of the other bands, so it gets no split-off energy.", "Spins at the valence edge: the band's two branches lie within 1 meV of each other. Near Γ they have no splitting that is linear in k, or one with a coefficient under 0.05 eV Å.", "Spins at the conduction edge: the band's two branches lie within 1 meV of each other. Near Γ they part by 2αk, with a linear coefficient α of 0.11 eV Å across [0 0 1] and next to nothing along it. The spins turn the opposite way to k as k goes round the point, in Dresselhaus's pattern. Their component along any one axis makes up at most 50% of their squared length, with each direction of k weighted by its splitting squared. By the same measure, Rashba's pattern makes up 0%.", "The remaining notes are on the crystal's structure and ground state.", "In r²SCAN+rVV10, a gap as narrow as this crystal's is often half the real one, or less."]}, "run_times": {"this_property": ["r²SCAN single point, 2 runs (8 atoms): 9 s (32 k-points) and 15 s (147 k-points) on 4 vCPUs (AMD EPYC).", "r²SCAN single point with band energies, 2 runs (8 atoms, 75 k-points): 10 s (bands at 3 k-points) and 26 s (bands at 61 k-points) on 4 vCPUs (AMD EPYC).", "r²SCAN+SOC single point with band energies (8 atoms, 75 k-points, with a search for the band edges over many further k-points): 41 s on 16 vCPUs (AMD EPYC).", "Together these used 15 vCPU-minutes."]}}